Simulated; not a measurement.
{"formula": "CsMgNpF6", "space_group": "Imma", "property": "magnetic ground state among collinear orders", "method": {"name": "r²SCAN", "program": "dft", "known_error": "On compounds of Ce, Yb and the actinides in our tests, it told rightly whether a magnet has a net moment or is an antiferromagnet in 29 of 41, and gave moments to 30 of 43 that have no magnetic order."}, "notes": ["The moments are spins alone, and a site's is that within a sphere whose radius is about 0.4 of its atom's shortest bond.", "The values with spin–orbit coupling rest on a further run, with no atom moved and the spins started along c. All the others leave it out. A small change in an actinide's spin doesn't show that the coupling matters little.", "A partly filled 5f shell has several states in r²SCAN, and a calculation can end in one that is up to 0.1 eV per atom above the lowest, with another gap and another ranking of the magnetic orders.", "The moments on neptunium are the spins alone, without the orbital moment, which opposes the spin and is usually as large or larger. The real moments on neptunium, and their order, may be quite different, or they may vanish.", "r²SCAN puts the filled 5f levels of neptunium too high and the empty ones too low, so the real gap may be much wider than r²SCAN's, as it was by 1.5 to 2 eV in our tests of three dioxides.", "With spin–orbit coupling a gap in r²SCAN is usually too narrow, so it needn't be nearer the real one than the gap without."], "caution": "Some of these results are doubtful; see the notes after them.", "values": {"magnetic_order": "antiferromagnetic", "kind_of_order_is_decided_in_this_method": true, "net_moment_μB_per_formula_unit": 0.0, "site_moments_μB": {"Np": [3.46, -3.46]}, "with_spin_orbit": {"sizes_of_spin_moments_μB": {"Np": 3.35}}, "without_it_on_the_same_k_points": {"sizes_of_spin_moments_μB": {"Np": 3.46}}, "list_of_orders": [{"order": "spins opposed in all of the Np–Np pairs at 4.02 Å, half at 6.32 Å and all at 7.43 Å", "energy_meV_per_magnetic_atom": -1.5}, {"order": "spins opposed in all of the Np–Np pairs at 4.02 Å, none at 6.32 Å and none at 7.43 Å", "energy_meV_per_magnetic_atom": -1.4}, {"order": "the ground state's order (spins opposed in all of the Np–Np pairs at 4.02 Å, all at 6.32 Å and none at 7.43 Å)", "energy_meV_per_magnetic_atom": -1.3}, {"order": "spins opposed in half of the Np–Np pairs at 4.02 Å, half at 6.32 Å and none at 7.43 Å", "energy_meV_per_magnetic_atom": -0.9}, {"order": "parallel spins", "energy_meV_per_magnetic_atom": 0}]}, "structure": {"cell": {"a": 7.426, "b": 8.046, "c": 10.238}, "sites": [["Cs", "4e", 0, 0.25, 0.5887], ["Mg", "4c", 0.25, 0.25, 0.25], ["Np", "4a", 0, 0, 0], ["F", "4e", 0, 0.25, 0.1806], ["F", "4e", 0, 0.25, 0.8829], ["F", "16j", 0.2337, 0.0714, 0.3835]], "relaxed_in": "r²SCAN", "starting_structure": "a calculated one from the Alexandria database"}, "ground_state": {"method": "r²SCAN", "program": "dft", "energy_above_hull_meV_per_atom": 68}, "notes_on_the_results": {"notes": ["By their coarse meshes of k-points, the list's energies can be several meV off.", "Spins are opposed in all of the Np–Np pairs at 4.02 Å. The spins form alternating (011) layers, 3.2 Å apart.", "This is the lowest state found from eight collinear starts. The list's distances and energies, per Np, are from rougher runs with fewer k-points, on the structure relaxed from parallel spins. With the full k-points, and relaxed only where that promised a gain, this state lies 1.4 meV per Np below parallel spins. Relaxing this order promised next to no gain, so its structure is the one to which the parallel start relaxed. The order that is lowest in the list has no final run to set against this one, so the pattern of the opposed spins is in doubt. The list leaves out further states, from −0.7 up."]}}